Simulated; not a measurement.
{"formula": "CdAlCl4", "space_group": "P-1", "property": "effective masses", "method": {"name": "r²SCAN+rVV10 without spin–orbit coupling or phonons, as the bare bands' conductivity masses, averaged over each edge's carriers at 300 K", "program": "The DFT code and BoltzTraP2 26.3.1", "known_error": "We have no test on bands as narrow as its holes', whose masses depend strongly on the functional, and whose real carriers often hop as small polarons, while in our tests the electrons' masses of 12 semiconductors were 8% off HSE06's."}, "notes": ["A carrier's mass is the harmonic mean over directions.", "The distance to the next band is the least at one k-point, among the states within 0.1 eV of the edge.", "Coordinates of k are in the reciprocal axes of the conventional cell.", "The remaining notes are on the crystal's structure and ground state.", "The gap of a halide in r²SCAN+rVV10 is typically 25 to 35% too narrow, by our tests."], "structure": {"cell": {"a": 6.383, "b": 6.413, "c": 9.267, "alpha": 76.61, "beta": 83.77, "gamma": 60.19}, "sites": [["Cd", "2i", 0.0101, 0.0444, 0.356], ["Al", "2i", 0.3345, 0.4158, 0.2578], ["Cl", "2i", 0.028, 0.7682, 0.1715], ["Cl", "2i", 0.3171, 0.1411, 0.1688], ["Cl", "2i", 0.3334, 0.3343, 0.4923], ["Cl", "2i", 0.3417, 0.5701, 0.8249]], "relaxed_in": "r²SCAN+rVV10", "starting_structure": "a calculated one from the Materials Project"}, "values": {"electron_mass_mₑ": 0.85, "electron_masses_by_direction_mₑ": {"at 8° from [01−1]": 0.62, "at 8° from the normal to the bc plane": 1.0, "at 22° from [011]": 1.1}, "electron_mass_within_layers_mₑ": 0.98, "electron_density_of_states_mass_mₑ": 0.82, "effective_density_of_conduction_states_at_300_K_per_cm3": 1.9e+19, "conduction_bottom_at": "zone-boundary point k = (0, 0, 0.5)", "distance_to_the_next_conduction_band_eV": 1.52, "hole_mass_mₑ": 6.3, "hole_masses_by_direction_mₑ": {"at 30° from the normal to the ac plane": 4.1, "at 21° from a": 6.8, "at 2° from [1−1−1]": 12}, "hole_mass_within_layers_mₑ": 6.0, "hole_density_of_states_mass_mₑ": 8.3, "effective_density_of_valence_states_at_300_K_per_cm3": 6e+20, "valence_top_at": "zone-boundary point k = (0, 0.5, 0)", "distance_to_the_next_valence_band_eV": 1.56}, "ground_state": {"method": "r²SCAN+rVV10", "program": "dft", "energy_above_hull_meV_per_atom": 12, "magnetic_order": "none"}, "run_times": {"this_property": ["r²SCAN+rVV10 single point with band energies, 5 runs (12 atoms, 32 k-points): from 10 s (bands at 99 k-points) to 19 s (bands at 320 k-points) on 16 vCPUs (AMD EPYC), summing to 76 s.", "BoltzTraP2, band interpolation and Boltzmann transport (12 atoms, 2 bands, 621 irreducible k-points): 6 s on 4 vCPUs (Intel Xeon).", "Together these used 21 vCPU-minutes."]}}